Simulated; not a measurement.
{"material": "amorphous In₄₇Zn₃₀Ga₂₃ oxide", "nominal_atomic_percent": {"Ga": 9.79, "In": 20.0, "O": 57.45, "Zn": 12.77}, "how_its_cells_were_made": "The learned potential PET-MAD-S 1.6 cooled 6 melts of about 101 atoms (starting temperature 3400 to 3700 K) at 74 to 81 K/ps, with its pressure corrected to DFT's, to 45% of their starting temperature, and then to 300 K in a few ps. VASP, in r²SCAN+rVV10 without spin, then relaxed each glass's atoms and volume at 0 K. Springs kept the hot anions from pairing. So fast a quench leaves more disorder than a real glass has, and the composition may really crystallise or unmix.", "cell": "Number 1 of 6. One cell's values scatter about the glass's.", "atoms_in_the_cell": {"Ga": 10, "In": 20, "O": 58, "Zn": 13}, "structure": {"method": "A learned potential's quench, last relaxed in r²SCAN+rVV10 by our DFT code.", "cubic_cell_side_angstrom": 10.797, "positions_angstrom": {"Ga": [[5.2, 7.87, 2.44], [1.03, 1.35, 7.26], [8.28, 2.9, 2.49], [5.81, 10.18, 6.41], [4.85, 0.1, 10.56], [9.62, 5.95, 9.07], [2.06, 1.62, 10.25], [3.05, 9.04, 3.54], [4.31, 1.96, 7.95], [1.41, 4.22, 9.39]], "In": [[10.79, 8.25, 3.36], [8.06, 9.11, 1.76], [5.1, 4.26, 2.92], [0.19, 0.74, 2.7], [10.05, 5.59, 1.36], [6.79, 2.33, 10.44], [10.73, 3.49, 4.47], [2.95, 1.24, 4.94], [8.65, 1.11, 5.47], [5.85, 8.32, 8.95], [8.59, 8.25, 6.47], [5.77, 5.05, 8.2], [2.4, 6.83, 0.74], [7.83, 6.12, 3.63], [5.51, 6.99, 5.65], [3.08, 4.26, 6.23], [9.91, 1.44, 10.31], [0.59, 9.19, 9.03], [6.83, 5.52, 0.32], [5.83, 0.53, 3.08]], "O": [[9.38, 1.92, 3.66], [1.94, 3.34, 0.33], [4.14, 5.94, 6.95], [10.44, 2.22, 6.29], [10.69, 3.91, 2.38], [1.55, 5.07, 7.68], [7.35, 7.78, 4.86], [4.16, 3.07, 4.54], [4.87, 8.64, 6.85], [4.32, 7.55, 4.03], [1.31, 8.44, 10.77], [0.67, 0.84, 0.67], [1.97, 8.34, 7.71], [6.06, 0.71, 0.99], [6.17, 5.08, 4.61], [6.29, 9.31, 2.7], [9.55, 9.98, 2.86], [6.69, 0.31, 5.1], [9.66, 10.14, 9.72], [9.38, 10.28, 6.54], [10.39, 7.66, 5.55], [6.59, 2.54, 3.26], [0.93, 6.66, 2.22], [1.47, 9.85, 2.77], [3.57, 8.37, 1.69], [1.47, 4.92, 4.99], [1.7, 0.27, 8.73], [8.65, 6.49, 10.57], [8.5, 2.09, 0.87], [8.12, 4.68, 2.0], [8.4, 1.73, 8.9], [3.25, 0.62, 0.49], [3.23, 2.8, 9.2], [0.43, 2.54, 8.98], [0.11, 5.29, 10.21], [9.74, 7.72, 8.36], [4.35, 0.46, 6.83], [1.5, 2.12, 3.61], [3.2, 5.07, 2.35], [4.27, 9.47, 9.56], [5.45, 3.82, 0.83], [2.53, 2.32, 6.72], [7.18, 4.17, 9.5], [1.86, 7.97, 4.48], [9.09, 7.33, 2.4], [4.01, 10.61, 3.87], [7.07, 6.34, 7.14], [2.88, 5.62, 9.94], [7.77, 2.9, 6.21], [7.1, 8.91, 10.7], [5.51, 1.24, 9.21], [1.5, 10.78, 5.95], [5.52, 6.47, 9.72], [6.13, 6.37, 2.11], [9.56, 4.94, 7.57], [7.12, 9.48, 7.69], [9.34, 5.09, 4.8], [5.06, 3.42, 7.13]], "Zn": [[0.12, 5.82, 6.23], [2.14, 9.9, 0.89], [8.46, 10.76, 8.22], [1.81, 3.6, 2.23], [1.07, 8.92, 6.02], [6.03, 3.05, 5.36], [2.28, 6.18, 3.72], [9.28, 3.03, 7.75], [2.71, 6.61, 8.17], [3.79, 3.99, 10.75], [8.03, 4.88, 6.23], [3.3, 9.83, 7.83], [8.69, 8.4, 9.87]]}}, "density": {"method": "The volume that VASP's r²SCAN+rVV10 gave after the learned potential's quench.", "known_error": "It was 4% from the measured density (root mean square) in 45 oxide glasses and dense films.", "g_per_cm3": 6.29}, "thermal_conductivity": {"method": "Calculated by the harmonic theory of Allen and Feldman, in r²SCAN+rVV10 without spin, by our plane-wave PAW DFT code. That relaxed the cell's atoms again at its volume, to 0.003 eV/Å, and found its force constants by perturbation theory, at 500 eV and Γ. They were interpolated to 4×4×4 wavevectors, with the long-ranged forces of the Born charges. A mode's diffusivity sums its couplings to the others by the heat flux, and we gave that sum's delta function a Gaussian's standard deviation of 0.99 meV, which is four spacings of the lower half of the modes. The modes have Bose–Einstein statistics, and the structure is frozen at every temperature. Anharmonicity, the long free paths of sound waves, any electrons' heat and a film's interfaces are left out.", "known_error": "It usually reads low, and it failed its check on films. For about 55 bulk oxide glasses at room temperature, it gave a median 0.8 of the measured value, and 0.65 to 1.1 for eight in ten. About a quarter of those were measured as diffusivities, which we multiplied by our own heat capacities. For 19 oxide and nitride films the median was 0.8 too, but that range was 0.5 to 1.6, and it predicted the changes between one laboratory's films no better than assuming none. In–Zn and In–Ga–Zn oxides read 0.45 to 0.75, and no oxide of Hf or Zr could be checked. Other temperatures are nearly unchecked, and the cold values can be much lower still, as Si₃N₄'s was at 100 K.", "at_300_k_w_per_m_k": 0.781, "along_x_y_and_z_at_300_k_w_per_m_k": [0.791, 0.778, 0.774], "by_temperature_w_per_m_k": {"100 K": 0.443, "150 K": 0.579, "200 K": 0.673, "250 K": 0.737, "300 K": 0.781, "400 K": 0.834, "500 K": 0.862, "600 K": 0.879}}, "dielectric_response": {"method": "Perturbation theory in r²SCAN+rVV10 by our DFT code, on a shifted 2×2×2 mesh, with the ions' part from the harmonic modes at Γ. One soft mode can dominate that part in a cell.", "known_error": "These weren't themselves checked against measurements. In 356 oxide cells both constants were a median 2% above those of a method in VASP, whose static constant erred by about 25% against measured oxides. That one was 1.6 to 1.8 times too high for five of nine films with much La or Zr, and only 0.4 to 0.6 of the four highest measured constants, those of Nb₂O₅, SrTa₂O₆, LaLuO₃ and a bismuth borate.", "electronic_dielectric_constant": 4.33, "static_dielectric_constant": 13.9, "mean_born_charges_e": {"Ga": 2.97, "In": 3.24, "O": -2.11, "Zn": 2.12}}, "run_times": ["r²SCAN+rVV10 relaxation, perturbation theory with a field and Allen–Feldman sums in our DFT code (101 atoms): 694 s on 16 vCPUs (AMD EPYC)."]}